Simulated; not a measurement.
{"formula": "K2MnU2Se6", "space_group": "C2/m", "property": "orbital make-up of the electronic states", "method": {"name": "r²SCAN+rVV10, with Löwdin's projections of the states", "program": "our DFT code", "known_error": "In our tests on 61 crystals, our DFT code and VASP agreed within 0.05 eV on a centre and 1 point on a share nine times in ten, but another choice of orbitals often changes a share by 10 to 60% of itself, and typically moves a centre by 0.1 eV, or by 0.3 for an early metal's d and 0.7 for a metal's p."}, "notes": ["Our DFT code projects the states on free atoms' orbitals, made orthogonal by Löwdin's method, and our own script averages over energy, so counts and shares are approximate.", "A shell's centre is the mean energy of the middle 80% of its filled states, over all its element's atoms, and its marks are the means around their 10% and 90% points. Its count includes its share of the bonds, so a formally empty shell has one too.", "Energies are from the Fermi level, and states are counted down to −12 eV, or −17 for K 3p, U 6d and Se 4p. A shell may have gaps between its marks, so its centre is a mean and needn't be a level. Weight in a distant band can pull a mark far out, and the centre too.", "In reality the 5f states of U are much changed by spin–orbit coupling and by correlation, which are left out, so their figures are only a rough guide.", "Densities of states are of both spins, and are converged to about 5%, except beside narrow peaks and in dips. Those at the Fermi level are averaged over about 0.1 eV, so beside a steep edge they take in its tail.", "The empty d shell of K isn't projected on, though those of Ca, Sr and Ba are. So the other atoms' figures take in part of that weight, and can read up to about a fifth higher than they would beside one of those three.", "The rest of the states lies in shells that aren't named, such as most elements' outer s, or in no orbital, as between the atoms. Most metals' empty p shells aren't projected on, so their neighbours' counts and shares take in part of that weight.", "The d shell of U is wide enough to take in part of the neighbours' states, so its weight in the filled states and at the Fermi level can be too high.", "These states are calculated without spin–orbit coupling, which would split Se 4p.", "The remaining notes are on the crystal's structure and ground state.", "A partly filled 5f shell has several states in r²SCAN, and a calculation can end in one that is up to 0.1 eV per atom above the lowest, with another gap and another ranking of the magnetic orders.", "The ground state's moments on uranium are the spins alone, without the orbital moments that spin–orbit coupling brings. The real moments on uranium, and their order, may be quite different, or they may vanish.", "r²SCAN puts the filled 5f levels of uranium too high and the empty ones too low, which can close a gap, and then makes its magnetic order unreliable.", "Without a U, r²SCAN+rVV10 can turn an insulating sulfide or selenide with moments into a metal, as r²SCAN did GaV₄S₈ in our tests, though most such metals had no gap in HSE06 either.", "r²SCAN+rVV10 can give a metal moments that are too large, or that the real one lacks, and can choose the wrong order."], "caution": "The crystal's structure or ground state is in some doubt; see the notes after the results.", "structure": {"cell": {"a": 7.065, "b": 12.218, "c": 8.044, "beta": 106.96}, "sites": [["K", "4g", 0, 0.1659, 0], ["Mn", "2c", 0, 0, 0.5], ["U", "4h", 0, 0.3337, 0.5], ["Se", "4i", 0.2582, 0, 0.3017], ["Se", "8j", 0.2316, 0.1646, 0.7019]], "relaxed_in": "r²SCAN+rVV10", "starting_structure": "a calculated one from the Alexandria database"}, "values": {"filled_shells": {"K 3p": {"electrons_per_atom": 6.0, "centre_eV": -14.47, "lower_mark_eV": -14.6, "upper_mark_eV": -14.3}, "Mn 3d": {"electrons_per_atom": 5.3, "centre_eV": -3.66, "lower_mark_eV": -4.4, "upper_mark_eV": -1.9}, "U 6d": {"electrons_per_atom": 2.4, "centre_eV": null, "lower_mark_eV": null, "upper_mark_eV": -2.1}, "U 5f": {"electrons_per_atom": 2.9, "centre_eV": -1.06, "lower_mark_eV": -2.5, "upper_mark_eV": -0.3}, "Se 4p": {"electrons_per_atom": 4.6, "centre_eV": -2.88, "lower_mark_eV": -4.2, "upper_mark_eV": -1.8}}, "states_at_the_fermi_level_per_eV_per_atom": 0.23, "mean_states_per_eV_per_atom_in_ranges_from_the_fermi_level": {"−1.5 to 0 eV": 0.36, "−0.3 to 0 eV": 0.23, "0 to 0.3 eV": 0.24, "0 to 1.5 eV": 0.76}, "shares_at_the_fermi_level_percent": {"U 5f": 80, "Se 4p": 12, "U 6d": 5, "the rest": 3}, "states_at_the_fermi_level_per_eV_per_atom_of_its_element": {"Mn 3d": 0.01, "U 6d": 0.066, "U 5f": 1.03, "Se 4p": 0.05}}, "ground_state": {"method": "r²SCAN+rVV10", "program": "our DFT code", "energy_above_hull_meV_per_atom": 31, "magnetic_order": "ferromagnetic", "kind_of_order_is_decided_in_this_method": false}, "notes_on_the_results": {"notes": ["Part of U 6d lies far down, among the s bands, which pull its lower mark down to −13.0 eV, and can pull its centre too, which comes out at −4.62 eV, so neither is given as a value.", "Within 1.5 eV of the Fermi level the density of states, per eV and atom and averaged over about 0.1 eV, is highest (2.90) at the upper end of that range. Unaveraged, it is under 0.002, as in a gap or a very light band, from about −1.52 to −1.27 eV.", "The remaining notes are on the crystal's structure and ground state.", "The magnetic order is undecided, since the lowest states are too close to rank with confidence."]}, "run_times": {"this_property": ["Our DFT code, r²SCAN+rVV10 single point with density of states (11 atoms, 180 k-points, 1,089-point k-mesh for the density of states, spin-polarised): 4.5 min on 16 vCPUs (Intel Xeon)."]}}